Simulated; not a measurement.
{"material": "amorphous Ba₀.₈Zr₀.₂O₁.₂ on InGaAs₂", "family": "amorphous insulators on silicon, germanium and other cubic channels", "design": {"channel": "InGaAs2", "host": "Ba", "guest": "Zr", "share": 0.2, "nitrogen": 0}, "what": "one cell of amorphous Ba₀.₈Zr₀.₂O₁.₂", "formula": "Ba32Zr8O48", "method": "Quenched from the melt with the learned potential PET-MAD, which also gave the vibrations, and relaxed with its cell in r²SCAN (our DFT code). The gap with vibrations is from one snapshot, so its difference from the gap at rest is noisy. A gap is at Γ. It passes over one filled level for every 20 anions, and up to as many empty ones that are spread over fewer than ten atoms. Our DFT code is version 0.2.0, and VASP is version 6.6.1, in our patched build r10. PET-MAD gives forces in two ways, as the gradient of its energy and by a quicker direct prediction, which needn't agree with it. This cell was quenched with the gradient, and the glasses in the method's own check against measurements with the direct forces. The optical permittivity is from r²SCAN in VASP.", "check_against_measurements": {"summary": "This method failed its check, against internal photoemission from one group on 12 channels and photoemission from seven groups on silicon. Between channels, a change in the insulator's conduction edge over the channel's valence edge was 0.68 eV off (root mean square), where 0.5 was allowed and predicting no change gives 0.70. A change of insulator was 0.69 eV off for electrons, against 0.64, and 0.87 for holes, against 0.92. Without silica, both were about twice as far off as predicting no change. Against internal photoemission, the conduction edges of insulators other than silica lay 0.5 eV too low on silicon, on average, and 0.5 eV too high on germanium. Barriers for holes were 0.7 eV too high on average, and Al₂O₃'s and HfO₂'s on silicon 0.9 to 2.3 eV too high. Nine of the alloy channels weren't compared, SiGe among them. The channel's gap, which the barrier for electrons subtracts, is unchecked, as are the density, the permittivity and the bonds.", "properties": {}}, "caveats": ["By our own rule, a cell is partly crystallised if its cations' strongest Bragg peak is over half a perfect crystal's. Glassy ones have 0.15 to 0.4 of it, and some lie between.", "The hybrid's gaps of these glasses can miss those of real films by about 2 eV either way. Silica's is 9.9 eV against a measured 8.9 (Afanas'ev and Stesmans, 2000)."], "quench_ps": 13.8, "partly_crystallised": false, "density_g_cm3": 5.01, "optical_permittivity_zz": 3.492, "gap_ev": {"r2scan": 2.648, "hse06": 3.526, "dielectric_dependent_pbe0": 4.542, "dielectric_dependent_pbe0_with_vibrations": 4.548}, "cations": {"Ba": {"anions_around": 5.188, "median_bond_angstrom": 2.666}, "Zr": {"anions_around": 4.75, "median_bond_angstrom": 2.023}}, "largest_force_left_ev_angstrom": 0.055, "structure_from_learned_potential": {"lattice_angstrom": [[12.495, 0.0, 0.0], [0.0, 12.495, 0.0], [0.0, 0.0, 12.495]], "sites_fractional": [["O", 0.2299, 0.0504, 0.8871], ["O", 0.2479, 0.5677, 0.0927], ["O", 0.0554, 0.4697, 0.5058], ["Ba", 0.4592, 0.8255, 0.7767], ["O", 0.4342, 0.2266, 0.7129], ["Ba", 0.0571, 0.0854, 0.0094], ["O", 0.0407, 0.5751, 0.9057], ["O", 0.299, 0.3527, 0.4607], ["Zr", 0.7234, 0.1871, 0.4019], ["Ba", 0.7455, 0.2348, 0.069], ["O", 0.3618, 0.4161, 0.937], ["Zr", 0.181, 0.9258, 0.7924], ["O", 0.8116, 0.3686, 0.3799], ["Ba", 0.5762, 0.7177, 0.0572], ["O", 0.8485, 0.7087, 0.062], ["Ba", 0.458, 0.2851, 0.3034], ["Zr", 0.7978, 0.7656, 0.1993], ["O", 0.0366, 0.9193, 0.8954], ["Ba", 0.6392, 0.9031, 0.5365], ["Ba", 0.5166, 0.6422, 0.3735], ["O", 0.9991, 0.4521, 0.2588], ["O", 0.9147, 0.804, 0.2969], ["O", 0.2953, 0.3517, 0.1869], ["O", 0.7187, 0.897, 0.1565], ["O", 0.2068, 0.7949, 0.1385], ["Ba", 0.5712, 0.419, 0.8855], ["O", 0.2812, 0.6737, 0.3386], ["Ba", 0.6745, 0.9736, 0.9479], ["O", 0.4511, 0.5836, 0.1584], ["O", 0.3903, 0.0934, 0.1721], ["O", 0.4339, 0.8041, 0.1935], ["Ba", 0.8175, 0.5655, 0.9139], ["O", 0.1996, 0.4346, 0.687], ["Ba", 0.0113, 0.5413, 0.6966], ["Ba", 0.8976, 0.9656, 0.7619], ["Zr", 0.1664, 0.3534, 0.5469], ["O", 0.2376, 0.7882, 0.8591], ["O", 0.6384, 0.2332, 0.5278], ["Ba", 0.6168, 0.1557, 0.7278], ["Zr", 0.3184, 0.6927, 0.1871], ["O", 0.6532, 0.2131, 0.2627], ["Ba", 0.013, 0.4158, 0.056], ["Ba", 0.039, 0.0888, 0.5302], ["Ba", 0.1154, 0.8547, 0.3112], ["O", 0.8607, 0.1339, 0.9162], ["O", 0.4703, 0.9669, 0.4618], ["Ba", 0.0537, 0.7531, 0.0085], ["Ba", 0.6584, 0.6369, 0.6793], ["Ba", 0.7881, 0.3772, 0.5966], ["O", 0.0753, 0.0106, 0.1995], ["Ba", 0.9019, 0.5791, 0.4067], ["Ba", 0.6795, 0.4506, 0.2284], ["Ba", 0.3453, 0.0975, 0.5734], ["O", 0.8739, 0.3919, 0.7871], ["O", 0.605, 0.1625, 0.9373], ["Ba", 0.4282, 0.1944, 0.0065], ["O", 0.0908, 0.2724, 0.4005], ["Ba", 0.3268, 0.9325, 0.0466], ["Ba", 0.2087, 0.1391, 0.2783], ["Zr", 0.9532, 0.3065, 0.3212], ["Ba", 0.1912, 0.4769, 0.3178], ["Ba", 0.8777, 0.0276, 0.2478], ["Ba", 0.2467, 0.2642, 0.8037], ["Ba", 0.4749, 0.3859, 0.5761], ["O", 0.6496, 0.9451, 0.7389], ["O", 0.8869, 0.1659, 0.3977], ["O", 0.9062, 0.1647, 0.6867], ["Ba", 0.2391, 0.5763, 0.8699], ["O", 0.6239, 0.4433, 0.6953], ["Ba", 0.537, 0.983, 0.2657], ["O", 0.0594, 0.2678, 0.9013], ["O", 0.5025, 0.8813, 0.9618], ["O", 0.0701, 0.9379, 0.6744], ["O", 0.9424, 0.2343, 0.1788], ["Ba", 0.3302, 0.8342, 0.4996], ["O", 0.6092, 0.6179, 0.8828], ["O", 0.8371, 0.5861, 0.5955], ["O", 0.5386, 0.4513, 0.3839], ["O", 0.3121, 0.9302, 0.6869], ["Zr", 0.9251, 0.2461, 0.8197], ["O", 0.5163, 0.732, 0.5649], ["O", 0.515, 0.3632, 0.1065], ["Zr", 0.3751, 0.4516, 0.0938], ["O", 0.1669, 0.2125, 0.6216], ["O", 0.2052, 0.9992, 0.4257], ["O", 0.7896, 0.4231, 0.0395], ["O", 0.7102, 0.0299, 0.3928], ["O", 0.7052, 0.6578, 0.2712]]}, "structure_after_r2scan": {"lattice_angstrom": [[12.465, -0.03, 0.065], [-0.03, 12.542, -0.21], [0.065, -0.21, 12.497]], "sites_fractional": [["O", 0.2333, 0.0558, 0.8931], ["O", 0.2431, 0.5544, 0.102], ["O", 0.0572, 0.4751, 0.5089], ["Ba", 0.4535, 0.8317, 0.7719], ["O", 0.4399, 0.2288, 0.7143], ["Ba", 0.0566, 0.0973, 0.0112], ["O", 0.0411, 0.5813, 0.9079], ["O", 0.3018, 0.3614, 0.4612], ["Zr", 0.7256, 0.186, 0.3994], ["Ba", 0.7435, 0.233, 0.0673], ["O", 0.3613, 0.4159, 0.9358], ["Zr", 0.1808, 0.9332, 0.7941], ["O", 0.8089, 0.3594, 0.3791], ["Ba", 0.5722, 0.7199, 0.0598], ["O", 0.8499, 0.6996, 0.0684], ["Ba", 0.4571, 0.2816, 0.2961], ["Zr", 0.7956, 0.76, 0.2041], ["O", 0.0355, 0.9279, 0.8947], ["Ba", 0.6412, 0.901, 0.5332], ["Ba", 0.5117, 0.6388, 0.3767], ["O", 0.9946, 0.451, 0.2634], ["O", 0.913, 0.8044, 0.299], ["O", 0.2934, 0.3423, 0.1831], ["O", 0.7156, 0.887, 0.1575], ["O", 0.2029, 0.7816, 0.1347], ["Ba", 0.5678, 0.417, 0.8824], ["O", 0.2747, 0.6741, 0.3409], ["Ba", 0.6724, 0.9704, 0.9465], ["O", 0.4482, 0.5796, 0.1587], ["O", 0.3908, 0.092, 0.1735], ["O", 0.4267, 0.8018, 0.1956], ["Ba", 0.8155, 0.5593, 0.9158], ["O", 0.2002, 0.4414, 0.69], ["Ba", 0.0127, 0.5481, 0.6991], ["Ba", 0.8965, 0.9738, 0.7608], ["Zr", 0.1689, 0.3608, 0.5472], ["O", 0.2374, 0.7961, 0.8559], ["O", 0.6413, 0.2327, 0.5277], ["Ba", 0.6213, 0.1537, 0.726], ["Zr", 0.3146, 0.686, 0.1895], ["O", 0.652, 0.203, 0.2614], ["Ba", 0.0144, 0.4252, 0.0583], ["Ba", 0.0411, 0.0936, 0.5297], ["Ba", 0.1145, 0.8523, 0.3098], ["O", 0.8616, 0.1401, 0.913], ["O", 0.4724, 0.9654, 0.4629], ["Ba", 0.0458, 0.7639, 0.0064], ["Ba", 0.6574, 0.6409, 0.6851], ["Ba", 0.7916, 0.3798, 0.5962], ["O", 0.0772, 0.0013, 0.1914], ["Ba", 0.9031, 0.5809, 0.4095], ["Ba", 0.6817, 0.4491, 0.2294], ["Ba", 0.3466, 0.0999, 0.5715], ["O", 0.8755, 0.3952, 0.7861], ["O", 0.6043, 0.1566, 0.9331], ["Ba", 0.4231, 0.1834, 0.0013], ["O", 0.0922, 0.2775, 0.399], ["Ba", 0.3203, 0.9252, 0.0514], ["Ba", 0.2067, 0.1362, 0.2752], ["Zr", 0.9539, 0.3031, 0.3196], ["Ba", 0.1907, 0.4731, 0.317], ["Ba", 0.8775, 0.0224, 0.2433], ["Ba", 0.2492, 0.271, 0.8013], ["Ba", 0.4828, 0.3793, 0.5716], ["O", 0.6575, 0.9444, 0.7381], ["O", 0.8905, 0.163, 0.3937], ["O", 0.9095, 0.169, 0.6858], ["Ba", 0.2386, 0.5792, 0.8763], ["O", 0.6258, 0.4469, 0.6941], ["Ba", 0.5377, 0.9816, 0.266], ["O", 0.0613, 0.2752, 0.9008], ["O", 0.5, 0.8812, 0.963], ["O", 0.0729, 0.9474, 0.6748], ["O", 0.9474, 0.2299, 0.176], ["Ba", 0.3283, 0.8363, 0.4976], ["O", 0.6117, 0.616, 0.887], ["O", 0.8368, 0.5877, 0.599], ["O", 0.5415, 0.4505, 0.3814], ["O", 0.3117, 0.9378, 0.6863], ["Zr", 0.927, 0.2521, 0.8202], ["O", 0.5137, 0.7347, 0.5699], ["O", 0.5146, 0.3589, 0.1048], ["Zr", 0.3737, 0.4446, 0.0939], ["O", 0.1711, 0.2202, 0.6174], ["O", 0.2066, 0.0013, 0.4229], ["O", 0.7944, 0.4175, 0.0391], ["O", 0.713, 0.0278, 0.3922], ["O", 0.7041, 0.6548, 0.2787]]}, "run_times": ["r²SCAN and HSE06 on the channel's crystal in our DFT code (8 atoms): 279 s on 16 vCPUs (AMD EPYC).", "melt and quench of the insulator on the channel with PET-MAD, 10 runs (221 atoms): 909 to 2,658 s each on 16 vCPUs (AMD EPYC).", "r²SCAN relaxation of the stack in our DFT code, 10 runs (221 atoms): 402 to 1,176 s each on 16 vCPUs (Intel Xeon).", "melt, quench and vibrations of the glass with PET-MAD, on its energy's gradient, 6 runs (88 atoms): 2,381 to 2,729 s each on 4 vCPUs (AMD EPYC).", "r²SCAN relaxation of the glass in our DFT code, 6 runs (88 atoms): 186 to 476 s each on 16 vCPUs (AMD EPYC, Intel Xeon).", "levels of the glass in our DFT code, once with HSE06 and twice with dielectric-dependent PBE0, 6 runs (88 atoms): 244 to 349 s each on 16 vCPUs (AMD EPYC)."]}